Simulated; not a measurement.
{"formula": "MgZr3N", "space_group": "Pm-3m", "property": "Raman spectrum", "method": {"name": "harmonic modes at Γ, from force constants by perturbation theory in r²SCAN", "program": "The DFT code, with our own scripts for the modes and their symmetries", "known_error": "In our tests on 8 metals, half of 23 measured Raman lines were met within 2.1%, but three were 13 to 15% off."}, "notes": ["The k-points can move a metal's low modes far: in our tests a denser mesh raised one by half in one metal, and made a large imaginary one real in another."], "structure": {"cell": {"a": 4.518}, "sites": [["Mg", "1a", 0, 0, 0], ["Zr", "3c", 0, 0.5, 0.5], ["N", "1b", 0.5, 0.5, 0.5]], "relaxed_in": "r²SCAN", "starting_structure": "a calculated one, made by putting other elements into a structure from the Materials Project or the Crystallography Open Database and relaxing it with the learned potential PET-OMat"}, "values": {"lines_allowed_by_symmetry": 0, "strongest_line_cm-1": null, "strongest_line_percent_of_area": null, "strongest_line_efficiency_1e-9_per_cm_per_sr": 0, "total_efficiency_1e-9_per_cm_per_sr": 0, "lines": [], "optical_modes_by_where_symmetry_allows_them": {"infrared": "3T1u", "neither Raman nor infrared": "T2u"}}, "ground_state": {"method": "r²SCAN", "program": "dft", "energy_above_hull_meV_per_atom": 34, "magnetic_order": "none"}, "notes_on_the_results": {"notes": ["There is no first-order Raman line. Weaker scattering by pairs of phonons isn't calculated.", "A separate calculation of its harmonic spectrum, by frozen waves, found no imaginary mode at its own wavevectors."]}, "run_times": {"this_property": ["r²SCAN DFPT Γ-point phonons with their ground state (5 atoms, 11×11×11 k-mesh): 3.1 min on 16 vCPUs (Intel Xeon)."]}}